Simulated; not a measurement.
{"formula": "K2Pb2TeSe2", "space_group": "C2/m", "property": "orbital make-up of the electronic states", "method": {"name": "r²SCAN+rVV10, with Löwdin's projections of the states", "program": "our DFT code", "known_error": "In our tests on 61 crystals, our DFT code and VASP agreed within 0.05 eV on a centre and 1 point on a share nine times in ten, but another choice of orbitals often changes a share by 10 to 60% of itself, and typically moves a centre by 0.1 eV, or by 0.3 for an early metal's d and 0.7 for a metal's p."}, "notes": ["Our DFT code projects the states on free atoms' orbitals, made orthogonal by Löwdin's method, and our own script averages over energy, so counts and shares are approximate.", "A shell's centre is the mean energy of the middle 80% of its filled states, over all its element's atoms, and its marks are the means around their 10% and 90% points. Its count includes its share of the bonds, so a formally empty shell has one too.", "Energies are from the valence-band top, and states are counted down to −17 eV. A shell may have gaps between its marks, so its centre is a mean and needn't be a level. Weight in a distant band can pull a mark far out, and the centre too.", "The shares of the highest filled and the lowest empty state are means over any states that are degenerate with them. Those within 0.3 eV can differ, since a flatter band nearby can outweigh that state.", "The rest of the states lies in shells that aren't named, such as most elements' outer s, or in no orbital, as between the atoms. Most metals' empty p shells aren't projected on, so their neighbours' counts and shares take in part of that weight.", "These states are calculated without spin–orbit coupling, which would split Pb 6p, Se 4p and Te 5p.", "The remaining notes are on the crystal's structure and ground state.", "Without spin–orbit coupling, the gap in r²SCAN+rVV10 of a compound of Pb, Bi or Po can be far wider than the real one, as it is in PbTe and Bi₂Te₃.", "With spin–orbit coupling a gap in r²SCAN+rVV10 is usually too narrow, so it needn't be nearer the real one than the gap without."], "structure": {"cell": {"a": 14.809, "b": 4.554, "c": 8.471, "beta": 112.94}, "sites": [["K", "4i", 0.4703, 0, 0.2763], ["Pb", "4i", 0.2129, 0, 0.285], ["Te", "2a", 0, 0, 0], ["Se", "4i", 0.1446, 0, 0.5474]], "relaxed_in": "r²SCAN+rVV10", "starting_structure": "a calculated one from the Alexandria database"}, "values": {"filled_shells": {"K 3p": {"electrons_per_atom": 6.0, "centre_eV": -14.13, "lower_mark_eV": -14.3, "upper_mark_eV": -14.0}, "Pb 6s": {"electrons_per_atom": 1.9, "centre_eV": -7.68, "lower_mark_eV": -10.0, "upper_mark_eV": -2.6}, "Pb 6p": {"electrons_per_atom": 1.7, "centre_eV": null, "lower_mark_eV": null, "upper_mark_eV": -1.2}, "Te 5s": {"electrons_per_atom": 1.8, "centre_eV": -9.81, "lower_mark_eV": -10.1, "upper_mark_eV": -7.5}, "Te 5p": {"electrons_per_atom": 4.9, "centre_eV": -1.05, "lower_mark_eV": -2.9, "upper_mark_eV": -0.3}, "Se 4p": {"electrons_per_atom": 4.8, "centre_eV": -2.2, "lower_mark_eV": -4.2, "upper_mark_eV": -0.8}}, "shares_within_0.3_eV_of_the_valence_band_top_percent": {"Te 5p": 50, "Se 4p": 31, "Pb 6s": 10, "Pb 6p": 6, "the rest": 3}, "shares_within_0.3_eV_of_the_conduction_band_bottom_percent": {"Pb 6p": 62, "Se 4p": 8, "Pb 6s": 4, "Te 5p": 2, "Te 5s": 1, "the rest": 23}, "shares_of_the_highest_filled_state_percent": {"Se 4p": 48, "Te 5p": 29, "Pb 6s": 12, "Pb 6p": 8, "the rest": 2}, "shares_of_the_lowest_empty_state_percent": {"Pb 6p": 63, "Se 4p": 7, "Pb 6s": 4, "Te 5s": 1, "the rest": 25}}, "ground_state": {"method": "r²SCAN+rVV10", "program": "our DFT code", "energy_above_hull_meV_per_atom": 127, "magnetic_order": "none"}, "notes_on_the_results": {"notes": ["Part of Pb 6p lies far down, among the s bands, which pull its lower mark down to −10.1 eV, and can pull its centre too, which comes out at −3.10 eV, so neither is given as a value.", "The highest energy at which K 3p holds most of the states is −13.98 eV, and the next band begins 0.75 eV above that.", "The remaining notes are on the crystal's structure and ground state.", "Another structure of this formula, one from our own calculations in space group Fdd2, lies 122 meV per atom below the crystal."]}, "run_times": {"this_property": ["Our DFT code, r²SCAN+rVV10 single point with density of states (7 atoms, 144 k-points, 1,183-point k-mesh for the density of states): 22 s on 16 vCPUs (AMD EPYC)."]}}